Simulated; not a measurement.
{"formula": "Co3(C4O4)2(OH)2", "space_group": "C2/m", "property": "magnetic ordering temperature, exchange couplings and magnons", "method": {"name": "r²SCAN fit to collinear orders' energies, with a classical Monte Carlo", "program": "The DFT code and UppASD 6.0.2", "known_error": "On insulators in our tests, it came within a quarter of the measured ordering temperature for 8 of 17, and was mostly too high."}, "notes": ["These values belong to the calculated collinear order, which may well not be the real one, and another order would have others.", "The couplings are from the energies of collinear orders, with the relaxed crystal held. 19 runs were made, in cells of up to 46 atoms. The k-meshes have 16 to 30 points.", "The Curie–Weiss temperature is much rougher than an ordering temperature, and can have the wrong sign where couplings compete.", "With the same couplings, quantum spins S would have mean-field and Curie–Weiss temperatures (S + 1)/S times as large as these classical ones.", "An element's sites are numbered as they come in the structure.", "The remaining notes are on the crystal's structure and ground state.", "r²SCAN can choose the wrong magnetic order, or give one to a crystal that really has none."], "caution": "Some of these results are doubtful; see the notes after them.", "values": {"curie_temperature_K": null}, "structure": {"cell": {"a": 9.583, "b": 12.597, "c": 5.425, "beta": 90.31}, "sites": [["Co", "2a", 0, 0, 0], ["Co", "4h", 0, 0.1232, 0.5], ["H", "4i", 0.2022, 0, 0.3413], ["C", "8j", 0.1914, 0.2428, 0.1611], ["C", "8j", 0.195, 0.1884, 0.9217], ["O", "4i", 0.1022, 0, 0.3265], ["O", "8j", 0.1212, 0.2375, 0.3527], ["O", "8j", 0.1284, 0.1127, 0.8239]], "relaxed_in": "r²SCAN", "starting_structure": "a measured one from the Crystallography Open Database"}, "ground_state": {"method": "r²SCAN", "program": "dft", "energy_above_hull_meV_per_atom": 296, "magnetic_order": "ferromagnetic", "kind_of_order_is_decided_in_this_method": false}, "notes_on_the_results": {"notes": ["The fit is too poor for any of the figures below to be given as a value. Such a misfit comes from couplings of more than two spins, from orbitals that are filled differently in different orders, or from longer couplings than could be fitted.", "They are fitted to E = −Σ J e·e over pairs of unit vectors, so a positive J favours parallel spins. There are 7 couplings, out to 7.3 Å, which take in those of longer bonds. Of the couplings, 4 are too small to tell from none, and taken as none. The fit misses the energies by 0.61 meV per spin, where those energies span 5.7 meV per spin. The spins are Co1 3.0 and Co2 3.0 μB, by the orders' net moments.", "The chief couplings in meV, each with the first atom's number of such neighbours: Co2–Co2 +3.69 (1 at 3.10 Å), −0.96 (2 at 5.43 Å); Co1–Co2 +1.15 (4 at 3.13 Å).", "All of one atom's couplings add up to: Co1 +4.61, Co2 +4.07 meV.", "Cooled in UppASD, the model ends in a spiral or canted state, 0.21 meV per spin below this order. That gain is 8.9% of the cooled state's energy. In that state the Co1–Co2 pairs at 3.13 Å that are parallel in this order have a mean cosine of +0.60, and the Co2–Co2 pairs at 5.43 Å that are parallel in this order have a mean cosine of −0.29. The gain is under twice what the fit misses its own energies by, so it doesn't show which state is really lower.", "In a classical Monte Carlo (UppASD) it is disordered even at a twenty-fifth of the 22 K of mean field, so no ordering temperature or magnons are given. Its couplings of over a twentieth of the strongest join the spins only into chains. The Curie–Weiss temperature is +16 K.", "The remaining notes are on the crystal's structure and ground state.", "The magnetic order is undecided, since the lowest states are too close to rank with confidence.", "The gap depends on the order: in r²SCAN and on the same k-points, another state, with opposed spins and no net moment, has a gap that is 0.11 eV wider.", "Without a U, the gap in r²SCAN of a compound with moments on an open d shell can be several times too narrow."]}, "run_times": {"this_property": ["r²SCAN single point, 16 runs (46 atoms, spin-polarised): from 15 s to 45 s (both of those: 18 k-points) on 16 vCPUs (AMD EPYC), summing to 6.6 min.", "r²SCAN single point, 3 runs (23 atoms, 30 k-points, spin-polarised): 26 to 45 s each on 4 vCPUs (AMD EPYC), summing to 1.7 min.", "UppASD, classical Heisenberg Monte Carlo temperature scan with the model's ground state (3 spins and 7 couplings per cell, supercells of some thousands of spins): 23 s on 16 vCPUs (Intel Xeon).", "Together these used 2.0 vCPU-hours."]}}